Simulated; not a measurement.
{"formula": "GaP", "space_group": "F-43m", "property": "point defect", "of": {"defect": "Zn on Ga's site"}, "method": {"name": "HSE06 supercell at one k-point, with the atoms relaxed from where r²SCAN left them after a search in PBEsol, and corrected for its size, with r²SCAN's changes of energy in a larger supercell of 128 atoms", "program": "VASP 6.6.1, with our DFT code for the band gap and the permittivities, and pydefect 0.10.1 for the correction", "known_error": "Only two deep acceptors' levels were checked, which were 0.06 and 0.13 eV deeper than measured; those tests had no larger supercell and no relaxation in the hybrid."}, "notes": ["Charges from +1 to −1 were calculated, in a supercell of 54 atoms whose images lie 11.6 Å apart. There, at one mean-value k-point, away from Γ, VASP relaxed eight defect structures with PBEsol, and then, with r²SCAN, the best at each charge that the defect held. A relaxation stops, often at its first step in the second functional, once it is predicted to gain under 4 meV more in the first or 8 meV in the second, and that gain is counted. One that runs out of steps may have up to 50 meV left. The size correction (after Kumagai and Oba) uses a static permittivity of 11.4.", "Only the nearest neighbours are listed, so longer bonds may be left out.", "A shallow level's depth isn't the hybrid's own, since the model takes its mass and permittivity from the study in r²SCAN.", "The remaining notes are on the crystal's structure and ground state.", "The gap in r²SCAN is typically 20 to 30% too narrow, by our tests."], "caution": "Some of these results are doubtful; see the notes after them.", "values": {"host_band_gap_eV": 2.27, "stable_charges": [0, -1], "transition_levels": [{"charges": "0/-1", "above_valence_band_eV": 0.06, "below_conduction_band_eV": 2.21, "kind": "shallow acceptor"}]}, "measured": ["Measured on GaP (F-43m): defect level above the valence band 70 meV (for Zn, acceptor, isolated, approximate).", "Measured on GaP (zincblende, F-43m): defect level above the valence band 0.0697 eV (for Zn, shallow acceptor, Ga site).", "Measured on GaP (zincblende, F-43m): defect level above the valence band 0.0697 eV (for Zn, acceptor, Ga site).", "Measured on GaP (F-43m): defect level above the valence band 69.7 meV, or 0.0697 eV (for Zn, acceptor)."], "structure": {"cell": {"a": 5.452}, "sites": [["Ga", "4a", 0, 0, 0], ["P", "4c", 0.25, 0.25, 0.25]], "relaxed_in": "r²SCAN", "starting_structure": "a measured one from the Crystallography Open Database"}, "ground_state": {"method": "r²SCAN", "program": "our DFT code", "energy_above_hull_meV_per_atom": 0, "magnetic_order": "none"}, "notes_on_the_results": {"notes": ["VASP then relaxed the perfect cell and three of the defect's structures in HSE06, on the same lattice. The perfect cell's atoms hardly moved. The valence-band top is the perfect cell's highest level, moved by r²SCAN's step from its k-point to the true top, and the gap of 2.3 eV is HSE06's by our DFT code.", "With r²SCAN, VASP also relaxed the states that are stable or nearly so in a larger supercell, of 128 atoms whose images lie 15.4 Å apart, and corrected them likewise. That changed their energies by 0.00 eV at −1. HSE06 wasn't run in that cell, and its energies at those charges are given the same changes.", "As the Fermi level rises through the gap, the defect's charge goes from 0 to −1. (0/−1) is shallow: no deeper state of its hole was found, and a hydrogen-like model with a calculated band mass of 0.57 free-electron masses binds it by roughly 0.059 eV. No positive state was found to be stable in the gap (though the crossing (+1/−1) lies only 0.34 eV inside the valence band).", "Counting from the valence-band top, the study from r²SCAN's energies, in the same gap, has (0/−1) shallow, about 0.059 eV from the valence-band top by a hydrogen-like model.", "At a charge of −1, it has 4 P at 2.35 Å, where Ga had 4 P at 2.36 Å.", "At a charge of +1 it can rearrange, but the best such structure that was found misses being stable by 0.74 eV where it comes nearest: it has 3 P at 2.26 to 2.29 Å, where Ga had 4 P at 2.36 Å, and lies 0.6 Å off the site, and one P atom has moved 1.1 Å off its site.", "In HSE06 some of the charge is in a band at a charge of 0, so that state is left out.", "The defect's own relaxation in HSE06 gained 0.05 eV at +1 and 0.00 eV at −1.", "These further numbers aren't settled. A state at a charge of 0 isn't counted, since some of the charge is in a band. If it is counted, then by HSE06's own states, at +1, 0 and −1, (0/−1) lies 0.29 eV above the valence-band top. The energy of so spread a hole depends on the cell. At its one k-point, the perfect crystal's highest filled level lies 0.12 eV below the valence-band top, and the hole gains up to 0.12 eV by exchange with itself."]}, "run_times": {"this_property": ["Our DFT code, r²SCAN single point (2 atoms, 6×6×6 k-mesh): 5 s on 4 vCPUs (Intel Xeon).", "Our DFT code, HSE06 single point with band energies (2 atoms, 6×6×6 k-mesh, bands at 2 k-points): 8 s on 16 vCPUs (AMD EPYC).", "Our DFT code, r²SCAN single point with band energies (2 atoms, 432 k-points, bands at 4 k-points): 2 s on 4 vCPUs (AMD EPYC 9R45).", "Our DFT code, r²SCAN DFPT Γ-point phonons, permittivity and Born charges with their ground state (2 atoms, 7×7×7 k-mesh, 12×12×12 k-mesh for the density and further k-points of its own for the field's response): 9 s on 4 vCPUs (Intel Xeon 6975P-C).", "pydefect, finite-size charge corrections, 10 runs: 2 s each on 4 vCPUs, summing to 20 s.", "Its runs, timed or not, include those on the perfect crystal, and the semilocal search for the defect's structures."]}}